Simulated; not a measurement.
{"material": "amorphous SiO₂/largely crystalline HfO₂ with an oxide layer of 75% Nb and 25% Dy", "family": "dipole layers between amorphous silica and largely crystalline hafnia", "design": {"dopant": "Dy", "codopant": "Nb", "share": 75}, "added_cations_1e14_per_cm2": {"Dy": 1.81, "Nb": 5.44}, "method": "Learned potentials made this structure. NEP89 quenched the two films, and PET-MAD relaxed them, and then, with every mass set to 25 u, melted the middle of the stack at 5000 K, held it at 3200 K for 4.5 ps, cooled it to 1400 K in 9 ps and then to 100 K, and relaxed it. r²SCAN in our DFT code at 500 eV (PAW, Γ point, dipole correction) then relaxed it for up to 12 steps, towards 0.12 eV/Å. Atoms tagged 0 stayed where the potentials put them, and those tagged 2 moved as one body. The undoped stacks' and crystalline oxides' values were calculated beforehand in our DFT code, with the same PAW files. A threshold shift is the vacuum step of a blank, which is the same stack with a layer of HfO₂, less this stack's. The learned potential is poor for open 4f shells, so it melted Y in place of Dy, and only the DFT relaxation tells the two apart. There Dy is trivalent, with its 4f electrons held in the core, so their levels are left out of the gap.", "check_against_measurements": "This method missed its check: for six elements, differences between mean shifts were 0.32 V off, where 0.25 was allowed and predicting no change gives 0.44. That supports a large change's direction, and not its size. The other quantities are unchecked. Measured with Dy alone, in other stacks: about −0.25 V from a 1 nm cap, of which an unknown share reached the interface (Van Elshocht et al., Journal of Vacuum Science and Technology B 27, 209, 2009). No measured shift was compared for Nb.", "limits": "There is no silicon channel, gate metal or fixed charge, and the layer was put at the interface by hand. The potentials have no explicit long-range electrostatics. PET-MAD's energies favour large dipoles more than r²SCAN's do, so it probably exaggerates differences between layers. The slab's free faces can set its gap. The melt's height is fixed by an assumed volume for each oxide, which the added thickness mostly repeats.", "note": "This is one small glass. Its step scatters from glass to glass by 0.6 to 1.2 V, depending on the layer, so only the mean of many is a prediction. A state's shares are as our DFT code divides it among the atoms, and another division would give other shares.", "caution": "Some of these results are doubtful; see the notes after them.", "zero_of_the_shifts": "The blank only adds HfO₂ to HfO₂, which should shift nothing, yet its vacuum step lies 0.26 ± 0.05 V from that of the stack with no layer, for an unknown cause. So the zero of these shifts is unsure by about that much, and those from the blank were mostly more negative than the measured ones. This layer's mean shift is negative from the blank and positive from the stack with no layer, so the calculation doesn't show which way it moves a threshold.", "threshold_shift_of_all_cells_V": {"mean": -0.151, "standard_error": 0.07, "cells": 128, "mean_from_the_stack_with_no_layer": 0.113}, "r2SCAN": {"vacuum_step_hafnia_less_silica_eV": -1.816, "slab_gap_eV": 3.236, "highest_filled_state_shares": {"O": 0.96, "Si": 0.02, "Hf": 0.0, "Nb": 0.01, "Dy": 0.01}, "lowest_empty_state_shares": {"O": 0.31, "Si": 0.0, "Hf": 0.06, "Nb": 0.62, "Dy": 0.01}, "threshold_shift_V": 0.79, "largest_force_left_eV_per_angstrom": 0.071, "dopants": {"Dy": {"effective_coordination_number": 6.04, "oxygen_bond_angstrom": 2.288, "share_of_its_oxygens_on_Si": 0.25, "share_of_its_oxygens_on_Hf": 0.58}, "Nb": {"effective_coordination_number": 4.97, "oxygen_bond_angstrom": 1.938, "share_of_its_oxygens_on_Si": 0.29, "share_of_its_oxygens_on_Hf": 0.61}}, "Si_O_Si_bridges": 43, "oxygens_on_one_Si": 10, "O_O_bonds": 0}, "structure_from_the_learned_potentials": {"cell_angstrom": [10.5, 10.5, 30.0], "elements": "O Si O Si O O O O O O Si O Si O O O O Si O Si O O O Si O O Si O O O O Si Si Si O O Si O Si O O O O O O O Si Si Si O Si O Si Si O Si O O O O Si O Si Si O O O O O O Si O O Hf O O O O O O O Hf O O Hf O O Hf Hf Hf Hf O O O O O Hf O O O O O Hf O Hf Hf Hf O Hf O Hf Hf O O O Hf O Hf Hf O O O O Hf O O O O O O Hf O O Hf O O Hf O O Hf Hf O O O Nb O Nb Nb O O O O O O O O O O O O O Nb Nb O Nb O O Dy Dy O", "tags": "10001100010110110101101110011001111100011100111000100111100001000000010011211212221112221112221121211221212112211211211221221222211222112112221111111111111111111111111111", "positions_angstrom": [[1.26, 2.75, 10.928], [8.499, 0.38, 6.713], [6.005, 5.307, 8.306], [9.253, 5.872, 7.248], [6.25, 2.229, 12.386], [6.729, 3.716, 10.384], [2.183, 1.842, 8.494], [8.112, 10.235, 8.156], [0.698, 2.908, 6.574], [6.248, 8.878, 9.439], [9.8, 2.844, 7.421], [9.272, 4.85, 10.451], [1.007, 1.744, 9.64], [5.594, 0.103, 7.687], [2.755, 5.75, 11.82], [10.149, 1.522, 15.634], [1.512, 9.627, 8.163], [6.152, 7.678, 10.505], [10.091, 1.973, 8.757], [8.863, 6.381, 10.06], [4.28, 4.324, 9.905], [7.318, 10.379, 5.701], [6.763, 0.849, 10.158], [4.175, 5.446, 11.103], [7.78, 0.06, 12.581], [7.854, 5.862, 6.416], [1.434, 7.113, 6.399], [6.633, 4.763, 18.538], [2.638, 8.669, 10.157], [1.994, 0.681, 6.134], [9.397, 4.352, 7.787], [10.268, 7.818, 12.427], [0.677, 0.672, 14.705], [1.011, 2.843, 12.553], [9.036, 8.141, 13.454], [4.76, 6.847, 10.518], [5.011, 2.874, 6.498], [5.503, 6.865, 6.198], [4.252, 7.87, 6.206], [7.3, 6.558, 10.329], [0.81, 8.981, 12.118], [0.707, 1.4, 13.234], [9.069, 6.907, 8.512], [4.816, 9.271, 5.49], [9.747, 7.335, 10.998], [6.442, 8.252, 11.969], [6.364, 3.804, 12.005], [2.5, 8.381, 8.554], [2.096, 2.129, 6.89], [8.59, 2.023, 6.691], [1.909, 9.716, 11.213], [5.71, 4.23, 5.917], [5.738, 3.947, 9.182], [8.992, 3.855, 11.714], [1.087, 0.324, 10.384], [7.397, 1.274, 11.627], [8.692, 2.28, 11.37], [1.685, 7.072, 8.019], [0.053, 6.23, 6.28], [9.991, 10.393, 6.407], [1.025, 9.971, 6.633], [5.12, 4.768, 12.28], [6.66, 10.376, 8.869], [6.28, 5.552, 6.705], [3.852, 8.416, 7.673], [5.303, 1.534, 5.616], [3.381, 3.003, 6.464], [5.571, 2.79, 8.043], [1.128, 8.597, 5.804], [10.269, 3.878, 12.701], [5.718, 0.02, 6.064], [2.946, 6.941, 5.713], [3.199, 8.361, 19.41], [6.337, 0.586, 16.588], [6.435, 9.223, 22.69], [2.595, 0.296, 18.58], [1.498, 6.129, 15.575], [6.433, 3.976, 22.691], [1.205, 2.597, 20.649], [8.185, 3.65, 24.502], [8.185, 8.901, 24.503], [4.683, 5.09, 22.985], [2.141, 3.64, 13.458], [8.374, 0.183, 20.731], [7.94, 9.13, 19.563], [9.934, 9.224, 22.687], [1.192, 1.208, 24.45], [8.184, 10.339, 22.977], [9.847, 6.768, 20.429], [1.197, 3.956, 19.154], [10.041, 1.358, 20.395], [9.937, 1.25, 22.496], [4.686, 1.208, 24.449], [2.931, 3.977, 22.692], [1.283, 2.715, 17.519], [3.334, 3.014, 19.276], [4.685, 10.338, 22.978], [4.422, 0.088, 20.687], [1.182, 3.648, 24.51], [1.16, 5.316, 20.847], [5.823, 8.386, 19.961], [6.434, 6.5, 22.5], [2.934, 7.754, 24.081], [10.225, 0.502, 18.497], [2.933, 2.501, 24.077], [2.774, 6.616, 20.381], [9.934, 2.504, 24.078], [0.3, 9.644, 14.847], [3.2, 1.727, 17.021], [1.18, 8.901, 24.504], [1.184, 5.088, 22.984], [1.184, 9.21, 18.934], [1.106, 7.81, 20.485], [2.936, 1.254, 22.49], [7.566, 7.071, 18.637], [2.864, 1.372, 20.366], [4.68, 3.648, 24.506], [6.625, 6.404, 20.357], [3.107, 7.26, 16.287], [9.937, 3.973, 22.691], [8.177, 1.211, 24.447], [1.162, 0.052, 20.766], [1.19, 6.46, 24.454], [1.183, 10.34, 22.976], [10.094, 5.556, 18.732], [2.939, 6.504, 22.497], [2.932, 9.228, 22.695], [9.934, 6.5, 22.5], [8.186, 6.46, 24.455], [8.246, 5.298, 20.833], [4.547, 4.598, 18.28], [6.432, 1.25, 22.491], [4.685, 8.898, 24.503], [6.435, 7.752, 24.082], [4.912, 0.913, 18.069], [9.745, 8.458, 19.027], [9.934, 7.756, 24.079], [4.689, 5.612, 20.523], [5.354, 9.872, 13.629], [6.432, 2.503, 24.075], [8.186, 5.09, 22.982], [4.684, 6.457, 24.459], [7.228, 9.691, 15.49], [3.128, 8.698, 14.823], [3.698, 10.272, 14.116], [4.453, 8.799, 17.157], [8.441, 5.301, 17.79], [4.681, 9.58, 18.95], [0.587, 6.74, 13.349], [8.162, 7.819, 21.024], [7.848, 1.664, 17.218], [1.476, 8.212, 17.207], [2.629, 5.478, 18.683], [6.691, 9.676, 18.042], [4.614, 0.963, 15.528], [4.692, 6.248, 17.128], [2.95, 10.356, 12.317], [9.695, 2.96, 19.189], [3.69, 6.118, 14.484], [6.511, 7.438, 14.535], [9.091, 3.894, 16.79], [9.677, 2.076, 17.338], [7.153, 8.872, 13.576], [7.738, 4.421, 12.6], [2.194, 5.556, 13.699], [4.193, 3.403, 16.802], [2.204, 0.922, 15.307], [6.464, 7.735, 16.636], [10.394, 7.647, 15.474], [8.546, 6.527, 16.392]]}, "structure_after_r2SCAN": {"cell_angstrom": [10.5, 10.5, 30.0], "elements": "O Si O Si O O O O O O Si O Si O O O O Si O Si O O O Si O O Si O O O O Si Si Si O O Si O Si O O O O O O O Si Si Si O Si O Si Si O Si O O O O Si O Si Si O O O O O O Si O O Hf O O O O O O O Hf O O Hf O O Hf Hf Hf Hf O O O O O Hf O O O O O Hf O Hf Hf Hf O Hf O Hf Hf O O O Hf O Hf Hf O O O O Hf O O O O O O Hf O O Hf O O Hf O O Hf Hf O O O Nb O Nb Nb O O O O O O O O O O O O O Nb Nb O Nb O O Dy Dy O", "tags": "10001100010110110101101110011001111100011100111000100111100001000000010011211212221112221112221121211221212112211211211221221222211222112112221111111111111111111111111111", "positions_angstrom": [[1.29, 2.804, 10.857], [8.499, 0.38, 6.713], [6.005, 5.307, 8.306], [9.253, 5.872, 7.248], [6.321, 2.24, 12.375], [6.75, 3.722, 10.367], [2.183, 1.842, 8.494], [8.112, 10.235, 8.156], [0.698, 2.908, 6.574], [6.255, 8.856, 9.375], [9.8, 2.844, 7.421], [9.347, 4.877, 10.466], [1.007, 1.756, 9.62], [5.594, 0.103, 7.687], [2.781, 5.754, 11.767], [10.258, 1.626, 15.394], [1.512, 9.627, 8.163], [6.203, 7.675, 10.459], [10.091, 1.973, 8.757], [8.904, 6.39, 10.056], [4.289, 4.328, 9.902], [7.318, 10.379, 5.701], [6.774, 0.846, 10.158], [4.218, 5.453, 11.091], [7.916, 0.108, 12.533], [7.854, 5.862, 6.416], [1.434, 7.113, 6.399], [6.772, 4.877, 18.278], [2.675, 8.675, 10.142], [1.994, 0.681, 6.134], [9.397, 4.352, 7.787], [10.36, 7.832, 12.361], [0.783, 0.694, 14.551], [1.089, 2.86, 12.479], [9.137, 8.156, 13.392], [4.807, 6.859, 10.532], [5.011, 2.874, 6.498], [5.503, 6.865, 6.198], [4.252, 7.87, 6.206], [7.34, 6.536, 10.333], [0.905, 9.002, 12.102], [0.817, 1.378, 13.068], [9.069, 6.907, 8.512], [4.816, 9.271, 5.49], [9.808, 7.38, 10.937], [6.565, 8.336, 11.863], [6.417, 3.816, 11.99], [2.5, 8.381, 8.554], [2.096, 2.129, 6.89], [8.59, 2.023, 6.691], [1.958, 9.753, 11.162], [5.71, 4.23, 5.917], [5.738, 3.947, 9.182], [9.054, 3.873, 11.711], [1.087, 0.34, 10.364], [7.46, 1.301, 11.588], [8.742, 2.315, 11.32], [1.685, 7.072, 8.019], [0.053, 6.23, 6.28], [9.991, 10.393, 6.407], [1.025, 9.971, 6.633], [5.166, 4.773, 12.262], [6.66, 10.376, 8.869], [6.28, 5.552, 6.705], [3.852, 8.416, 7.673], [5.303, 1.534, 5.616], [3.381, 3.003, 6.464], [5.571, 2.79, 8.043], [1.128, 8.597, 5.804], [10.329, 3.863, 12.706], [5.718, 0.02, 6.064], [2.946, 6.941, 5.713], [3.346, 8.522, 19.156], [6.462, 0.713, 16.335], [6.592, 9.388, 22.398], [2.743, 0.452, 18.313], [1.611, 6.171, 15.486], [6.589, 4.142, 22.399], [1.356, 2.753, 20.336], [8.342, 3.816, 24.21], [8.342, 9.067, 24.211], [4.84, 5.256, 22.692], [2.23, 3.623, 13.391], [8.534, 0.337, 20.462], [8.089, 9.282, 19.317], [10.09, 9.39, 22.394], [1.348, 1.373, 24.157], [8.34, 10.505, 22.684], [9.988, 6.933, 20.137], [1.323, 4.128, 18.86], [10.186, 1.529, 20.114], [10.094, 1.415, 22.203], [4.842, 1.373, 24.157], [3.088, 4.143, 22.4], [1.408, 2.884, 17.237], [3.488, 3.156, 18.986], [4.842, 10.504, 22.685], [4.58, 0.25, 20.413], [1.339, 3.814, 24.218], [1.317, 5.473, 20.561], [5.964, 8.498, 19.684], [6.591, 6.666, 22.208], [3.09, 7.92, 23.789], [10.383, 0.667, 18.236], [3.09, 2.667, 23.784], [2.921, 6.769, 20.092], [10.091, 2.669, 23.785], [0.368, 9.692, 14.758], [3.336, 1.89, 16.764], [1.336, 9.067, 24.212], [1.341, 5.254, 22.692], [1.323, 9.373, 18.677], [1.249, 7.963, 20.203], [3.093, 1.42, 22.197], [7.764, 7.19, 18.408], [3.013, 1.529, 20.084], [4.837, 3.814, 24.213], [6.762, 6.553, 20.095], [3.241, 7.348, 16.095], [10.094, 4.139, 22.398], [8.334, 1.377, 24.155], [1.318, 0.216, 20.493], [1.347, 6.626, 24.161], [1.34, 10.506, 22.684], [10.259, 5.709, 18.447], [3.095, 6.67, 22.205], [3.089, 9.394, 22.402], [10.09, 6.665, 22.208], [8.343, 6.625, 24.163], [8.404, 5.454, 20.544], [4.693, 4.718, 18.029], [6.589, 1.416, 22.199], [4.842, 9.063, 24.211], [6.592, 7.917, 23.789], [5.064, 1.076, 17.818], [9.882, 8.625, 18.746], [10.091, 7.922, 23.787], [4.826, 5.752, 20.263], [5.467, 9.912, 13.518], [6.589, 2.668, 23.782], [8.343, 5.255, 22.69], [4.841, 6.623, 24.167], [7.369, 9.749, 15.347], [3.211, 8.757, 14.621], [3.81, 10.345, 13.956], [4.6, 8.964, 16.901], [8.567, 5.396, 17.558], [4.83, 9.738, 18.684], [0.668, 6.74, 13.271], [8.313, 7.977, 20.769], [7.974, 1.8, 16.954], [1.621, 8.317, 17.004], [2.772, 5.631, 18.393], [6.818, 9.846, 17.837], [4.724, 1.115, 15.298], [4.853, 6.411, 16.96], [3.053, 10.43, 12.178], [9.811, 3.129, 18.924], [3.781, 6.14, 14.362], [6.566, 7.494, 14.406], [9.247, 4.037, 16.505], [9.8, 2.233, 17.07], [7.277, 8.914, 13.476], [7.792, 4.431, 12.584], [2.261, 5.549, 13.642], [4.318, 3.578, 16.52], [2.305, 0.949, 15.15], [6.596, 7.841, 16.488], [10.505, 7.683, 15.376], [8.632, 6.611, 16.163]]}, "notes_on_the_results": {"known_limit": "Where our DFT code holds a lanthanide's 4f shell in the core, it uses pslibrary's PAW files with an added f projector. That projector was set by agreement with VASP, so a repeat in VASP isn't wholly independent. "}, "run_times": ["melt and quench of 2 cells with the learned potential PET-MAD, 64 runs (170 atoms): 2,602 to 6,623 s each on 4 vCPUs (AMD EPYC, Intel Xeon).", "r²SCAN relaxation in our DFT code, 128 runs (170 atoms): 112 to 731 s each on 16 vCPUs (AMD EPYC, Intel Xeon).", "HSE06 single point in our DFT code, 4 runs (170 atoms): 587 to 910 s each on 16 vCPUs (AMD EPYC, Intel Xeon)."]}